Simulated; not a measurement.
{"material": "amorphous Y₀.₈Mg₀.₂O₁.₄ on 4H-SiC", "family": "amorphous insulators on GaN and silicon carbide", "design": {"channel": "4H-SiC", "host": "Y", "guest": "Mg", "share": 0.2, "nitrogen": 0}, "what": "one cell of amorphous Y₀.₈Mg₀.₂O₁.₄", "formula": "Mg9Y36O63", "method": "Quenched from the melt with the learned potential PET-MAD, which also gave the vibrations, and relaxed with its cell in r²SCAN (our DFT code). The gap with vibrations is from one snapshot, so its difference from the gap at rest is noisy. A gap is at Γ. It passes over one filled level for every 20 anions, and up to as many empty ones that are spread over fewer than ten atoms. The optical permittivity is from r²SCAN in VASP.", "check_against_measurements": {"summary": "Barriers for holes were compared with 18 photoemission values from three groups, mostly of simple oxides on GaN. A change of insulator within one group's values was 0.63 eV off, against 1.03 eV for predicting no change, but among the metal oxides alone it was hardly better than predicting no change. Barriers for electrons failed the same check (1.6 eV off, no better than no change), and oxynitrides, the interface's own dipole and the other properties are unchecked.", "properties": {"barrier for holes": {"bar": "missed, with an error in a change of 0.63 eV, where 0.5 was allowed and predicting no change gives 1.03", "least_change_taken_as_resolved": "0.65 eV"}}, "failed": {"barrier for electrons": "an error in a change of 1.63 eV, against a bar of 0.50 and 1.60 for predicting no change"}}, "caveats": ["The hybrid's gaps of these glasses can miss those of real films by about 2 eV either way. Silica's is 9.9 eV against a measured 8.9 (Afanas'ev and Stesmans, 2000), and MgO's barriers on GaN are 2.3 eV for holes and 0.1 for electrons, against a measured 1.2 and 2.8 (Supardan and colleagues, 2019)."], "caution": "Some of these results are doubtful; see the notes after them.", "quench_ps": 13.8, "partly_crystallised": false, "density_g_cm3": 4.792, "optical_permittivity_zz": 3.737, "gap_ev": {"r2scan": 4.214, "hse06": 5.166, "dielectric_dependent_pbe0": 6.058, "dielectric_dependent_pbe0_with_vibrations": 5.827}, "cations": {"Mg": {"anions_around": 4.556, "median_bond_angstrom": 2.037}, "Y": {"anions_around": 6.25, "median_bond_angstrom": 2.28}}, "largest_force_left_ev_angstrom": 0.049, "structure_from_learned_potential": {"lattice_angstrom": [[11.554, 0.0, 0.0], [0.0, 11.554, 0.0], [0.0, 0.0, 11.554]], "sites_fractional": [["O", 0.2195, 0.5246, 0.1311], ["O", 0.1955, 0.9811, 0.1167], ["O", 0.3731, 0.2185, 0.656], ["Y", 0.6536, 0.2247, 0.4529], ["O", 0.0024, 0.9127, 0.9793], ["O", 0.7804, 0.5956, 0.9345], ["Y", 0.761, 0.206, 0.9697], ["Y", 0.3626, 0.9026, 0.158], ["Y", 0.3906, 0.8686, 0.6485], ["O", 0.161, 0.3949, 0.8781], ["Y", 0.0959, 0.4488, 0.6996], ["O", 0.3787, 0.9518, 0.9677], ["O", 0.1912, 0.0354, 0.5392], ["Y", 0.0098, 0.968, 0.1594], ["Y", 0.536, 0.1606, 0.7153], ["O", 0.4659, 0.742, 0.7616], ["Y", 0.4006, 0.6731, 0.3862], ["Y", 0.6307, 0.4622, 0.5837], ["O", 0.8411, 0.668, 0.4304], ["O", 0.3458, 0.9835, 0.3262], ["Mg", 0.5411, 0.3938, 0.8832], ["Y", 0.1677, 0.8977, 0.4024], ["Y", 0.3619, 0.5865, 0.8], ["Y", 0.5326, 0.8563, 0.9209], ["O", 0.5079, 0.6306, 0.2301], ["O", 0.7034, 0.3784, 0.9229], ["Y", 0.1946, 0.9091, 0.926], ["O", 0.5354, 0.4974, 0.7479], ["O", 0.2929, 0.7427, 0.2293], ["O", 0.6171, 0.1194, 0.296], ["Mg", 0.6366, 0.7009, 0.1261], ["O", 0.8487, 0.1539, 0.471], ["O", 0.9964, 0.5928, 0.8151], ["O", 0.691, 0.882, 0.358], ["Y", 0.8629, 0.4526, 0.8359], ["O", 0.9751, 0.8555, 0.7609], ["Mg", 0.0857, 0.9344, 0.6452], ["O", 0.269, 0.5182, 0.6499], ["O", 0.9136, 0.2539, 0.8452], ["Mg", 0.7802, 0.461, 0.0685], ["O", 0.0311, 0.5637, 0.302], ["O", 0.946, 0.425, 0.0123], ["O", 0.9954, 0.3265, 0.3538], ["Y", 0.9159, 0.4851, 0.4497], ["Y", 0.6458, 0.645, 0.8155], ["Mg", 0.701, 0.9396, 0.7298], ["Mg", 0.5663, 0.2208, 0.1674], ["O", 0.7386, 0.5701, 0.192], ["O", 0.671, 0.2802, 0.6447], ["O", 0.922, 0.1502, 0.0718], ["Y", 0.1036, 0.5561, 0.9761], ["O", 0.403, 0.1555, 0.1272], ["Y", 0.5246, 0.9805, 0.3982], ["Y", 0.3854, 0.6105, 0.0866], ["O", 0.4936, 0.8194, 0.4922], ["O", 0.5393, 0.676, 0.9815], ["O", 0.5122, 0.3529, 0.4595], ["Y", 0.8527, 0.2173, 0.6636], ["O", 0.7928, 0.8061, 0.1143], ["O", 0.9091, 0.3985, 0.6448], ["O", 0.7424, 0.4018, 0.421], ["O", 0.2357, 0.2674, 0.3815], ["Y", 0.1569, 0.42, 0.2802], ["Mg", 0.196, 0.6136, 0.5244], ["O", 0.7426, 0.6149, 0.6511], ["O", 0.6288, 0.0885, 0.0418], ["O", 0.2787, 0.5204, 0.4058], ["O", 0.0417, 0.8181, 0.2728], ["O", 0.7151, 0.8233, 0.854], ["Y", 0.6995, 0.9632, 0.1757], ["O", 0.0062, 0.0927, 0.6642], ["Mg", 0.1332, 0.6792, 0.2088], ["Y", 0.3471, 0.327, 0.0432], ["O", 0.5275, 0.9741, 0.7599], ["O", 0.5613, 0.5858, 0.4552], ["Y", 0.2119, 0.1389, 0.7098], ["O", 0.1296, 0.1048, 0.8843], ["O", 0.4731, 0.2386, 0.8967], ["O", 0.0399, 0.5835, 0.5668], ["Y", 0.8895, 0.6881, 0.2424], ["Y", 0.6731, 0.7376, 0.49], ["O", 0.5681, 0.0805, 0.542], ["O", 0.0842, 0.0677, 0.3184], ["Y", 0.0561, 0.265, 0.9803], ["O", 0.7328, 0.3026, 0.1562], ["Y", 0.9214, 0.725, 0.6278], ["O", 0.8564, 0.0261, 0.2613], ["O", 0.0086, 0.6796, 0.0798], ["O", 0.18, 0.2813, 0.1324], ["O", 0.151, 0.2937, 0.6078], ["O", 0.2577, 0.6913, 0.938], ["Y", 0.855, 0.9601, 0.4438], ["Y", 0.6006, 0.4729, 0.2912], ["Y", 0.3307, 0.3553, 0.5229], ["Y", 0.8898, 0.757, 0.9436], ["O", 0.2656, 0.7657, 0.5101], ["Mg", 0.4666, 0.0972, 0.9844], ["O", 0.0081, 0.8648, 0.5137], ["Y", 0.0746, 0.1829, 0.4718], ["O", 0.7647, 0.0862, 0.7938], ["O", 0.7701, 0.8672, 0.5934], ["O", 0.484, 0.379, 0.1655], ["Y", 0.9515, 0.0341, 0.8412], ["Y", 0.2493, 0.1376, 0.2421], ["O", 0.2346, 0.9341, 0.7422], ["Y", 0.8713, 0.2166, 0.2544], ["O", 0.4044, 0.4768, 0.9473], ["O", 0.5455, 0.8607, 0.1281]]}, "structure_after_r2scan": {"lattice_angstrom": [[11.49, 0.147, -0.163], [0.147, 11.545, -0.035], [-0.163, -0.035, 11.568]], "sites_fractional": [["O", 0.2227, 0.5178, 0.1305], ["O", 0.1951, 0.9792, 0.1157], ["O", 0.3739, 0.2087, 0.6537], ["Y", 0.6502, 0.2258, 0.4538], ["O", 0.9937, 0.915, 0.9799], ["O", 0.7808, 0.5967, 0.9336], ["Y", 0.7583, 0.2073, 0.9687], ["Y", 0.3596, 0.8882, 0.1563], ["Y", 0.389, 0.8759, 0.6439], ["O", 0.1637, 0.3836, 0.8867], ["Y", 0.0981, 0.4457, 0.7033], ["O", 0.3755, 0.9541, 0.9694], ["O", 0.1991, 0.0287, 0.5398], ["Y", 0.0084, 0.9724, 0.1595], ["Y", 0.5417, 0.1606, 0.7166], ["O", 0.4646, 0.7479, 0.7608], ["Y", 0.4003, 0.6707, 0.3912], ["Y", 0.6317, 0.463, 0.5852], ["O", 0.8411, 0.6646, 0.4306], ["O", 0.3492, 0.9786, 0.3198], ["Mg", 0.5366, 0.3956, 0.8799], ["Y", 0.1703, 0.8948, 0.3989], ["Y", 0.3605, 0.5977, 0.8016], ["Y", 0.5304, 0.8598, 0.9201], ["O", 0.5123, 0.6406, 0.2342], ["O", 0.7015, 0.3809, 0.9208], ["Y", 0.1906, 0.9044, 0.9243], ["O", 0.5336, 0.5015, 0.7456], ["O", 0.2895, 0.7366, 0.2366], ["O", 0.6126, 0.1242, 0.2941], ["Mg", 0.635, 0.707, 0.1289], ["O", 0.8497, 0.1561, 0.4687], ["O", 0.9975, 0.5861, 0.813], ["O", 0.6936, 0.8822, 0.3576], ["Y", 0.8602, 0.4522, 0.833], ["O", 0.9917, 0.8531, 0.7595], ["Mg", 0.092, 0.9309, 0.6416], ["O", 0.2676, 0.516, 0.6566], ["O", 0.9094, 0.2516, 0.8452], ["Mg", 0.7802, 0.4658, 0.0644], ["O", 0.032, 0.5627, 0.3025], ["O", 0.9462, 0.4251, 0.0099], ["O", 0.9967, 0.3259, 0.3544], ["Y", 0.9171, 0.4828, 0.4505], ["Y", 0.6431, 0.6478, 0.8139], ["Mg", 0.6966, 0.9387, 0.7259], ["Mg", 0.5626, 0.2314, 0.1639], ["O", 0.7412, 0.5728, 0.1907], ["O", 0.6727, 0.2818, 0.6453], ["O", 0.9181, 0.1547, 0.0785], ["Y", 0.1024, 0.553, 0.977], ["O", 0.4014, 0.1708, 0.1233], ["Y", 0.5279, 0.9804, 0.3967], ["Y", 0.3923, 0.5973, 0.0914], ["O", 0.495, 0.8213, 0.4903], ["O", 0.5366, 0.6772, 0.9816], ["O", 0.5095, 0.3537, 0.466], ["Y", 0.855, 0.2181, 0.6607], ["O", 0.7898, 0.8075, 0.1149], ["O", 0.9093, 0.3974, 0.6439], ["O", 0.7431, 0.3978, 0.4187], ["O", 0.2392, 0.263, 0.383], ["Y", 0.1582, 0.4173, 0.2815], ["Mg", 0.1961, 0.6114, 0.5272], ["O", 0.7438, 0.6148, 0.6544], ["O", 0.6286, 0.0913, 0.0388], ["O", 0.2789, 0.5177, 0.4099], ["O", 0.0413, 0.8188, 0.2701], ["O", 0.7143, 0.824, 0.8517], ["Y", 0.6976, 0.9689, 0.1762], ["O", 0.0092, 0.0895, 0.66], ["Mg", 0.133, 0.6758, 0.2088], ["Y", 0.3332, 0.333, 0.0342], ["O", 0.525, 0.9764, 0.7592], ["O", 0.5659, 0.5852, 0.4542], ["Y", 0.2136, 0.1355, 0.7139], ["O", 0.1259, 0.1019, 0.8841], ["O", 0.4735, 0.2394, 0.8927], ["O", 0.041, 0.5791, 0.5683], ["Y", 0.8908, 0.6904, 0.2463], ["Y", 0.6756, 0.7376, 0.4895], ["O", 0.5817, 0.0761, 0.5434], ["O", 0.0902, 0.0658, 0.3172], ["Y", 0.0515, 0.2599, 0.9835], ["O", 0.7258, 0.309, 0.1562], ["Y", 0.9259, 0.7235, 0.6322], ["O", 0.8562, 0.0276, 0.265], ["O", 0.0063, 0.6753, 0.081], ["O", 0.1756, 0.2804, 0.1339], ["O", 0.152, 0.2907, 0.609], ["O", 0.2544, 0.6955, 0.9439], ["Y", 0.8548, 0.9611, 0.4474], ["Y", 0.6082, 0.4778, 0.2873], ["Y", 0.3304, 0.3525, 0.5282], ["Y", 0.8837, 0.7586, 0.9509], ["O", 0.2674, 0.7623, 0.5148], ["Mg", 0.4621, 0.1003, 0.9855], ["O", 0.0107, 0.8614, 0.5107], ["Y", 0.0803, 0.1799, 0.4694], ["O", 0.7627, 0.0849, 0.7885], ["O", 0.7751, 0.8647, 0.5953], ["O", 0.4788, 0.3993, 0.1582], ["Y", 0.9503, 0.0298, 0.834], ["Y", 0.2535, 0.1356, 0.2381], ["O", 0.2378, 0.9339, 0.7448], ["Y", 0.8649, 0.22, 0.2605], ["O", 0.3992, 0.4784, 0.9404], ["O", 0.5461, 0.8668, 0.1278]]}, "notes_on_the_results": {"known_limit": "Against 12 measured cases on GaN and SiC, ten of this method's conduction edges were within about 0.8 eV, as often high as low. MgO's was about 3 eV too low, and that of an oxide of Al and Ti 1.5 eV too high. So a change in the barrier for electrons between insulators was no better than predicting none. "}, "run_times": ["r²SCAN and HSE06 on the channel's crystal in our DFT code (8 atoms): 8 s on 16 vCPUs (Intel Xeon).", "melt, quench and vibrations of the glass with PET-MAD, 6 runs (108 atoms): 1,664 to 1,764 s each on 4 vCPUs (AMD EPYC).", "r²SCAN relaxation of the glass in our DFT code, 6 runs (108 atoms): 193 to 602 s each on 16 vCPUs (AMD EPYC, Intel Xeon).", "levels of the glass in our DFT code, once with HSE06 and twice with dielectric-dependent PBE0, 6 runs (108 atoms): 225 to 496 s each on 16 vCPUs (AMD EPYC, Intel Xeon).", "melt and quench of the insulator on the channel with PET-MAD, 10 runs (276 atoms): 1,029 to 1,886 s each on 16 vCPUs (AMD EPYC).", "r²SCAN relaxation of the stack in our DFT code, 10 runs (372 atoms): 174 to 323 s each on 16 vCPUs (AMD EPYC)."]}